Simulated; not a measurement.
{"formula": "CsK3Sb2O5", "space_group": "Cm", "property": "Mössbauer parameters", "of": {"nucleus": "121Sb"}, "method": {"name": "r²SCAN", "program": "dft", "known_error": "In our tests its isomer shifts missed 16 measured ones by 0.5 mm/s on average, and its quadrupole couplings missed 83 measured ones of various elements, three of them Sb's, by 10% in the median."}, "notes": ["The parameters are for atoms at rest. Velocities are for the γ ray of 37.13 keV. The coupling is eQVzz, for the ground level's tabulated quadrupole moment Q of −543 mb (Stone, IAEA, INDC(NDS)-0833, 2021). A site's number counts its element's sites in the structure's order.", "The isomer shift is against InSb, from the density at the nucleus by a straight line that is fitted to the measured shifts of 16 sites. In our tests that line put InSb itself at +0.47 mm/s, and not at zero. How well it ranks similar crystals hasn't been tested.", "Spin–orbit coupling is left out, which can move the gradients at and beside Sb. In our tests it moved some heavy elements' by next to nothing, and Bi's in Bi₂Se₃ by over half.", "The remaining notes are on the crystal's structure and ground state.", "The gap in r²SCAN is typically 20 to 30% too narrow, by our tests."], "structure": {"cell": {"a": 9.821, "b": 6.639, "c": 7.769, "beta": 98.98}, "sites": [["Cs", "2a", 0, 0, 0], ["K", "2a", 0.0004, 0, 0.5076], ["K", "2a", 0.334, 0, 0.3719], ["K", "2a", 0.6615, 0, 0.6469], ["Sb", "2a", 0.3601, 0, 0.835], ["Sb", "2a", 0.6609, 0, 0.2029], ["O", "2a", 0.5579, 0, 0.9568], ["O", "4b", 0.077, 0.2806, 0.3062], ["O", "4b", 0.3776, 0.2202, 0.6812]], "relaxed_in": "r²SCAN", "starting_structure": "a calculated one from the Open Quantum Materials Database"}, "values": {"sites": {"Sb1": {"isomer_shift_mm_per_s": 0.39, "quadrupole_coupling_mm_per_s": 14.57, "Vzz_1e21_V_per_m2": -33.2, "asymmetry": 0.75, "Vzz_axis": "at 54° to its shortest bond (to O)"}, "Sb2": {"isomer_shift_mm_per_s": 0.34, "quadrupole_coupling_mm_per_s": 14.81, "Vzz_1e21_V_per_m2": -33.8, "asymmetry": 0.8, "Vzz_axis": "at 55° to its shortest bond (to O)"}}, "mean_isomer_shift_mm_per_s": 0.36}, "ground_state": {"method": "r²SCAN", "program": "dft", "energy_above_hull_meV_per_atom": 22, "magnetic_order": "none"}, "notes_on_the_results": {"notes": ["By Löwdin's projections, Sb1's valence shell holds 1.48 s and 2.17 p electrons, of which the p orbital along the axis of Vzz holds 0.95 electrons, and the two across it 0.61 each on average; Sb2's valence shell holds 1.49 s and 2.16 p electrons, of which the p orbital along the axis of Vzz holds 0.96 electrons, and the two across it 0.60 each on average. These counts move charge from anions to cations, so they compare only between sites with like neighbours, and to about 0.03 electron. In our tests such counts followed large changes of a gradient, but not always those of about 10%. In a few test crystals an s electron was worth about −19 mm/s of shift, and a p electron +1."]}, "run_times": {"this_property": ["r²SCAN single point with electric field gradients (11 atoms, 180 k-points): 33 s on 4 vCPUs (Intel Xeon).", "r²SCAN single point (11 atoms, 180 k-points): 37 s on 4 vCPUs (Intel Xeon).", "Together these used 4.7 vCPU-minutes."]}}